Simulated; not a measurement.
{"formula": "RbCu2VS4", "space_group": "Ama2", "property": "relaxed structure and ground state", "method": {"name": "r²SCANh", "program": "dft", "in_general": "The crystal is relaxed with density functional theory in a plane-wave PAW code, using r²SCANh, a hybrid of r²SCAN with a tenth of exact exchange, with spin. DFT starts from a learned potential's guess (PET-MAD or PET-OMat) where that lies near the starting structure, and from the starting structure too where the guess goes far. A few collinear magnetic orders are tried wherever a moment survives, and the relaxation keeps the starting symmetry unless such an order lowers it. All this is at 0 K, for perfectly ordered crystals, without zero-point energy, spin–orbit coupling, a Hubbard U or long-range dispersion forces. Here r²SCAN relaxes each crystal first and searches its magnetic orders. r²SCANh then relaxes it again on a coarser k-mesh, and its energy is corrected to the usual mesh by the change that r²SCAN shows between the two. That leaves an error of about 2 meV per atom in an insulator, and up to 20 in a metal. Where both functionals give a crystal no moments and a gap of over 0.15 eV, and r²SCAN shows that the coarser mesh displaces its structure, that is corrected in the same way."}, "values": {"volume_Å3_per_atom": 23.01, "density_g_per_cm3": 3.53, "band_gap_eV": 1.98, "least_direct_gap_eV": 2.08, "magnetic_order": "none"}, "structure": {"cell": {"a": 7.415, "b": 18.394, "c": 5.399}, "sites": [["Rb", "4b", 0.25, 0.1824, 0], ["Cu", "4a", 0, 0, 0.2628], ["Cu", "4b", 0.25, 0.3955, 0.2456], ["V", "4b", 0.25, 0.3933, 0.746], ["S", "4b", 0.25, 0.2992, 0.5119], ["S", "4b", 0.25, 0.492, 0.5143], ["S", "8c", 0.0108, 0.3935, 0.9784]], "relaxed_in": "r²SCANh", "starting_structure": "a measured one from the Crystallography Open Database", "before_relaxation": {"space_group": "Ama2", "cell": {"a": 7.382, "b": 18.187, "c": 5.413}, "sites": [["Rb", "4b", 0.25, 0.1822, 0], ["Cu", "4a", 0, 0, 0.2703], ["Cu", "4b", 0.25, 0.3943, 0.2479], ["V", "4b", 0.25, 0.3911, 0.7486], ["S", "4b", 0.25, 0.296, 0.5118], ["S", "4b", 0.25, 0.4924, 0.5159], ["S", "8c", 0.0076, 0.3908, 0.9807]]}}, "measured": ["Measured at an unlisted temperature: a = 7.382 Å, b = 18.187 Å and c = 5.413 Å (Tillinski et al., Acta Crystallographica C, 2001; COD 2011900). The relaxed volume is 1.3% larger. In the measured cell, the relaxed fractional coordinates put every atom within 0.06 Å of its measured place."], "notes_on_the_results": {"notes": ["Relaxed RbCu₂VS₄: space group Ama2, 16 atoms in the primitive cell, 23.01 Å³ per atom, 3.53 g/cm³", "Neighbours: Rb has 9 S at 3.40 to 3.72 Å [2 more S at 4.27 Å]. Cu1 and Cu2 have 4 S at 2.28 to 2.29 Å and 2 V at 2.70 Å [CuS₄ tetrahedron, angles 102 to 119°]. V has 4 S (1 at 2.14, 2 at 2.17 and 1 at 2.21 Å) and 4 Cu at 2.70 Å [VS₄ tetrahedron]. S1 has 1 V at 2.14 Å, 1 Cu at 2.28 Å (V–S–Cu 75°) and 4 Rb (1 at 3.40, 1 at 3.50 and 2 at 3.72 Å). S2 has 1 V at 2.21 Å, 3 Cu at 2.29 Å and 1 Rb at 3.50 Å. S3 has 1 V at 2.17 Å, 2 Cu at 2.28 and 2.29 Å and 2 Rb at 3.52 and 3.69 Å. The shortest Cu–Cu distance is 3.71 Å.", "Formation energy: −1.015 eV per atom, from bcc Rb (space group Im-3m), fcc Cu (space group Fm-3m), bcc V (space group Im-3m) and orthorhombic S₈ (space group Fddd).", "Magnetism: no moments.", "r²SCAN had relaxed the crystal to 22.95 Å³ per atom.", "Band gap (r²SCANh): 1.98 eV, indirect, from the zone-boundary point k = (0, 0.5, 0.5) to Γ. The least direct gap is 2.08 eV, at the zone-boundary point k = (0, 0.5, 0.5). On this structure r²SCAN's gap is 1.29 eV, and its least direct gap is 1.41 eV. Here k is in the reciprocal axes of the conventional cell."]}, "run_times": {"this_calculation": ["r²SCAN single point, 4 runs (16 atoms): from 16 s (36 k-points) to 45 s (160 k-points) on 4 vCPUs (Intel Xeon), summing to 2.4 min.", "r²SCAN relaxation (16 atoms, 36 k-points, 5 steps): 8 s on 16 vCPUs (AMD EPYC).", "r²SCANh relaxation (16 atoms, 36 k-points, 4 steps): 3.5 min on 16 vCPUs (Intel Xeon).", "r²SCAN single point with band energies, 2 runs (16 atoms, 36 k-points): 8 s (bands at 34 k-points) and 13 s (bands at 48 k-points) on 16 vCPUs (AMD EPYC).", "r²SCANh single point with band energies (16 atoms, 48 k-points, bands at 1 k-point): 45 s on 16 vCPUs (AMD EPYC).", "Together these used 85 vCPU-minutes."]}}